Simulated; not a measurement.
{"formula": "AuZnSb2", "space_group": "Cm", "property": "orbital make-up of the electronic states", "method": {"name": "r²SCAN, with Löwdin's projections of the states", "program": "our DFT code", "known_error": "In our tests on 61 crystals, our DFT code and VASP agreed within 0.05 eV on a centre and 1 point on a share nine times in ten, but another choice of orbitals often changes a share by 10 to 60% of itself, and typically moves a centre by 0.1 eV, or by 0.3 for an early metal's d and 0.7 for a metal's p."}, "notes": ["Our DFT code projects the states on free atoms' orbitals, made orthogonal by Löwdin's method, and our own script averages over energy, so counts and shares are approximate.", "A shell's centre is the mean energy of the middle 80% of its filled states, over all its element's atoms, and its marks are the means around their 10% and 90% points. Its count includes its share of the bonds, so a formally empty shell has one too.", "In our tests against measurement (in arXiv:1505.05245 and arXiv:2007.11150), r²SCAN put the d states of Zn and Cd 1.6 to 3.2 eV too high.", "Energies are from the Fermi level, and states are counted down to −12 eV, or −17 for Zn 3d, Sb 5s and Sb 5p. A shell may have gaps between its marks, so its centre is a mean and needn't be a level. Weight in a distant band can pull a mark far out, and the centre too.", "Densities of states are of both spins, and are converged to about 5%, except beside narrow peaks and in dips. Those at the Fermi level are averaged over about 0.1 eV, so beside a steep edge they take in its tail.", "The rest of the states lies in shells that aren't named, such as most elements' outer s, or in no orbital, as between the atoms. Most metals' empty p shells aren't projected on, so their neighbours' counts and shares take in part of that weight.", "These states are calculated without spin–orbit coupling, which would split Au 5d and Sb 5p."], "structure": {"cell": {"a": 8.111, "b": 3.959, "c": 6.284, "beta": 112.01}, "sites": [["Au", "2a", 0, 0, 0], ["Zn", "2a", 0.2362, 0, 0.8128], ["Sb", "2a", 0.4544, 0, 0.5937], ["Sb", "2a", 0.7714, 0, 0.2234]], "relaxed_in": "r²SCAN", "starting_structure": "a calculated one from the Alexandria database"}, "values": {"filled_shells": {"Au 5d": {"electrons_per_atom": 9.7, "centre_eV": -4.68, "lower_mark_eV": -6.0, "upper_mark_eV": -3.3}, "Zn 3d": {"electrons_per_atom": 10.0, "centre_eV": -7.46, "lower_mark_eV": -7.6, "upper_mark_eV": -7.1}, "Sb 5s": {"electrons_per_atom": 1.8, "centre_eV": -9.13, "lower_mark_eV": -11.4, "upper_mark_eV": -3.4}, "Sb 5p": {"electrons_per_atom": 3.6, "centre_eV": -3.0, "lower_mark_eV": -7.1, "upper_mark_eV": -0.6}}, "states_at_the_fermi_level_per_eV_per_atom": 0.36, "mean_states_per_eV_per_atom_in_ranges_from_the_fermi_level": {"−1.5 to 0 eV": 0.5, "−0.3 to 0 eV": 0.43, "0 to 0.3 eV": 0.3, "0 to 1.5 eV": 0.27}, "shares_at_the_fermi_level_percent": {"Sb 5p": 71, "Au 5d": 7, "Sb 5s": 5, "Zn 3d": 1, "the rest": 17}, "states_at_the_fermi_level_per_eV_per_atom_of_its_element": {"Au 5d": 0.097, "Zn 3d": 0.01, "Sb 5s": 0.036, "Sb 5p": 0.5}}, "ground_state": {"method": "r²SCAN", "program": "our DFT code", "energy_above_hull_meV_per_atom": 116, "magnetic_order": "none"}, "notes_on_the_results": {"notes": ["Within 1.5 eV of the Fermi level the density of states, per eV and atom and averaged over about 0.1 eV, is highest (0.57) at −1.00 eV. Within 1.5 eV of the Fermi level it is lowest (0.21) at +1.20 eV."]}, "run_times": {"this_property": ["Our DFT code, r²SCAN single point with density of states (4 atoms, 600 k-points, 3,971-point k-mesh for the density of states): 68 s on 16 vCPUs (Intel Xeon)."]}}